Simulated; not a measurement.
{"material": "amorphous Zr₅₀Pt₃₅P₁₅", "nominal_atomic_percent": {"P": 15.0, "Pt": 35.0, "Zr": 50.0}, "how_its_cells_were_made": "The learned potential PET-MAD-S 1.6 cooled 6 melts of about 100 atoms (starting temperature 2600 to 3000 K) at 29 to 32 K/ps, with its pressure corrected to DFT's, to 45% of their starting temperature, and then to 300 K in a few ps. VASP, in r²SCAN at one k-point, without spin, then relaxed each glass's atoms and volume at 0 K. So fast a quench leaves more disorder than a real glass has, and the composition may really crystallise or unmix.", "cells": 6, "density": {"method": "The volume that VASP's r²SCAN gave after the learned potential's quench.", "known_error": "Against 31 measured amorphous metals it was 3% high on average, and its root-mean-square error in a change was 9%.", "g_per_cm3": 10.4}, "resistivity": {"method": "Calculated by the Kubo–Greenwood formula, in r²SCAN without spin, by our plane-wave PAW DFT code, at 500 eV on a shifted 3×3×3 mesh. The formula's delta function is broadened to a half-width of 0.1 eV at 1/e of its height. The cells' conductivities are averaged over the axes and then over the cells. The structure is VASP's relaxed one, with no thermal motion, so the temperature enters only by the Fermi function. Spin–orbit coupling, localisation beyond the cell, and a real sample's impurities, voids and surfaces are left out.", "known_error": "It narrowly missed our bar on 93 measured amorphous metals with under 40% of Mn, Fe and Co. It was about 10% low on average, and the root-mean-square error of the logarithm was 26% (32% among films), against 53% for one constant. By a split made afterwards, the 71 that are based on transition metals give 21% against 28%, with 83% of clearly different pairs in the right order, where our bar is 85%. All ten that measure over 300 µΩ cm came out at 0.4 to 0.7 of that. Only one of the 93 held nitrogen, and none was a boride or phosphide of an early transition metal.", "numerical_tests": "In tests on other cells, a 4×4×4 mesh moved seven resistivities by −2 to +7%. In PBEsol, 200 atoms moved three glasses' by about 1%, and raised a better conductor's by 19%. Our own sum on VASP's matrix elements agreed within 3% in three cells, in r²SCAN and PBEsol.", "cautions": ["Some of these results are doubtful; see the notes after them."], "at_300_k_microohm_cm": 220.0, "its_standard_error_over_the_cells": 6.0, "by_cell_microohm_cm": {"1": 224.0, "2": 241.0, "3": 213.0, "4": 232.0, "5": 212.0, "6": 204.0}, "at_other_broadenings_microohm_cm": {"0.05 eV": 229.0, "0.2 eV": 213.0, "0.4 eV": 203.0}, "notes_on_the_results": {"cautions": ["In cells 2, 3, 4, 5 and 6, the program found no broadening at which the conductivity is level at 300 K.", "The ten checked alloys that were calculated at over 200 µΩ cm came out at 0.5 to 1.4 of their measured values, and mostly too low."]}}, "thermal_conductivity": {"method": "The electrons' part is from the same Kubo–Greenwood sums, in r²SCAN without spin, by our plane-wave PAW DFT code. The vibrations' part is by the harmonic theory of Allen and Feldman, in r²SCAN without spin, by our plane-wave PAW DFT code. That relaxed the atoms of cells 1 and 2 again, and found the force constants by perturbation theory, at 500 eV and Γ with the levels smeared by 0.2 eV. They were interpolated to 4×4×4 wavevectors, and the theory's delta function was given a standard deviation of 0.45 to 0.47 meV. The structure is frozen at every temperature. Anharmonicity and the long free paths of sound waves are left out.", "known_error": "It failed our check on 17 totals from laboratories, with a root-mean-square error of the logarithm of 44%, against 42% for a guess from one resistivity for all. Without one paper's three Fe–Sn films, whose values are indirect, those are 27 and 39%. By a split made afterwards, the seven non-magnetic ones, all bulk glasses of Zr or Pd, give 9 and 15%, but are too few to judge by. The electrons' part has the resistivity's error. In five non-magnetic glasses the vibrations' part was 0.4 to 0.8 of what the measured total leaves after the Wiedemann–Franz law. Only room temperature was compared.", "total_at_300_k_w_per_m_k": 3.72, "electrons_part_at_300_k_w_per_m_k": 3.34, "their_lorenz_number_v2_per_k2": 2.45e-08, "vibrations_part_at_300_k_w_per_m_k": 0.39, "total_by_temperature_w_per_m_k": {"100 K": 1.43, "150 K": 2.02, "200 K": 2.59, "250 K": 3.16, "300 K": 3.72, "400 K": 4.86, "500 K": 6.01, "600 K": 7.19}}, "thermopower": {"method": "The same Kubo–Greenwood sums, in r²SCAN without spin, by our plane-wave PAW DFT code.", "known_error": "It isn't converged in the mesh or the broadening, and halving or doubling that flipped its sign in about a third of 270 alloys. In three papers' nine glasses, eight of them based on Ca or Ga, its sign was right, and its root-mean-square error was 4 µV/K, against 6 for guessing zero. It didn't follow their changes with composition.", "at_300_k_microvolt_per_k": 1.8, "its_standard_error_over_the_cells": 1.0, "at_other_broadenings_microvolt_per_k": {"0.05 eV": 1.0, "0.2 eV": 2.0}}, "density_of_states": {"method": "Our sums over the same levels, in r²SCAN without spin, by our plane-wave PAW DFT code, each broadened by exp(−x²/s²) with s = 0.15 eV, and counting both spins.", "known_error": "It wasn't checked against measurements. A measured Sommerfeld coefficient is larger than the bare one, by the electrons' coupling to vibrations and spins.", "at_the_fermi_level_per_ev_and_atom": 0.64, "bare_sommerfeld_coefficient_mj_per_k2_and_mole_of_atoms": 1.5, "by_depth_below_the_fermi_level_per_ev_and_atom": {"0.5 eV": 0.69, "1 eV": 0.62, "1.5 eV": 0.47, "2 eV": 0.51, "2.5 eV": 0.8, "3 eV": 1.09, "3.5 eV": 1.27, "4 eV": 1.39, "4.5 eV": 1.4, "5 eV": 1.27, "5.5 eV": 0.94, "6 eV": 0.56, "6.5 eV": 0.29, "7 eV": 0.17, "7.5 eV": 0.07, "8 eV": 0.0}}, "thermodynamics": {"method": "Our harmonic sums over the modes of cells 1 and 2, in r²SCAN without spin, by our plane-wave PAW DFT code, at constant volume and with no part for electrons or spins.", "known_error": "They weren't checked against measurements. They leave out anharmonicity, expansion, the glass transition and the configurational entropy.", "heat_capacity_j_per_g_k": {"100 K": 0.143, "150 K": 0.173, "200 K": 0.187, "250 K": 0.195, "300 K": 0.199, "400 K": 0.204, "500 K": 0.207, "600 K": 0.208}, "vibrational_entropy_at_300_k_j_per_k_and_mole_of_atoms": 37.3, "zero_point_energy_mev_per_atom": 28.5}, "run_times": ["r²SCAN ground state and Kubo–Greenwood sums in our DFT code, 6 runs (96 to 104 atoms): 277 to 410 s each on 16 vCPUs (AMD EPYC).", "r²SCAN relaxation, perturbation theory and Allen–Feldman sums in our DFT code, 2 runs (96 to 102 atoms): 769 to 3,557 s each on 16 vCPUs (AMD EPYC)."]}